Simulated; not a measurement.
{"formula": "TlCu2O2", "space_group": "Imma", "property": "magnetic ground state among collinear orders", "method": {"name": "r²SCAN+U (U = 3 eV on Cu)", "program": "dft", "known_error": "It can choose the wrong order, or give one to a crystal that really has none, and on three antiferromagnets of divalent Cu in our tests, r²SCAN with a U made the strongest coupling 1.3 to 1.9 times the measured one. Its competing phases and elements may have used one too. Put on one zero, their energies agreed within 0.13 meV per atom in nine of ten, but about one magnetic run in fifty ended in another state."}, "notes": ["The moments are spins alone, and a site's is that within a sphere whose radius is about 0.4 of its atom's shortest bond.", "A label such as Cu2 counts that element's sites, in the structure's order.", "The values with spin–orbit coupling rest on a further run, with no atom moved and the spins started along c. All the others leave it out.", "In our tests on ten oxides and oxychlorides of divalent Cu, the gap in r²SCAN with a U missed measured ones by 0.4 eV on average, and was from 1.0 too narrow to 0.4 too wide.", "Where Cu is beyond divalent, the gap and the moments can be false: r²SCAN with a U gave both to LaCuO₃, whose films are paramagnetic metals (Wang et al., arXiv:2504.07369, 2025)."], "caution": "Some of these results are doubtful; see the notes after them.", "values": {"magnetic_order": "antiferromagnetic", "kind_of_order_is_decided_in_this_method": true, "net_moment_μB_per_formula_unit": 0.0, "site_moments_μB": {"Cu2": [0.62, -0.62], "O": [0.16, -0.16]}, "with_spin_orbit": {"sizes_of_spin_moments_μB": {"Cu": {"from": 0.0, "to": 0.62}, "O": 0.16}}, "without_it_on_the_same_k_points": {"sizes_of_spin_moments_μB": {"Cu": {"from": 0.0, "to": 0.62}, "O": 0.16}}, "list_of_orders": [{"order": "the ground state's order (spins opposed in none of the Cu2–Cu2 pairs at 2.75 Å, half at 5.45 Å and all at 6.05 Å)", "energy_meV_per_magnetic_atom": -2.6}, {"order": "spins opposed in half of the Cu2–Cu2 pairs at 2.75 Å, half at 5.45 Å and all at 6.05 Å", "energy_meV_per_magnetic_atom": -2.1}, {"order": "spins opposed in half of the Cu2–Cu2 pairs at 2.75 Å, none at 5.45 Å and none at 6.05 Å", "energy_meV_per_magnetic_atom": -0.1}, {"order": "parallel spins", "energy_meV_per_magnetic_atom": 0}, {"order": "spins opposed in all of the Cu2–Cu2 pairs at 2.75 Å, none at 5.45 Å and none at 6.05 Å", "energy_meV_per_magnetic_atom": 13.2}]}, "structure": {"cell": {"a": 5.5, "b": 6.05, "c": 9.057}, "sites": [["Tl", "4e", 0, 0.25, 0.6089], ["Cu", "4a", 0, 0, 0], ["Cu", "4c", 0.25, 0.25, 0.25], ["O", "8h", 0, 0.0319, 0.2021]], "relaxed_in": "r²SCAN+U (U = 3 eV on Cu)", "starting_structure": "a measured one from the Crystallography Open Database"}, "ground_state": {"method": "r²SCAN+U", "program": "dft", "energy_above_hull_meV_per_atom": 0}, "notes_on_the_results": {"notes": ["By their coarse meshes of k-points, the list's energies can be several meV off.", "Spins are parallel out to 2.75 Å, and opposed in half of the Cu2–Cu2 pairs at 5.45 Å and in none at 5.50 Å. The spins form alternating (011) layers, 5.0 Å apart.", "This is the lowest state found from ten collinear starts. The list's distances and energies, per magnetic atom, are from rougher runs with fewer k-points, on the structure relaxed from parallel spins. With the full k-points, and relaxed only where that promised a gain, this state lies 2.6 meV per magnetic atom below parallel spins. Relaxing this order promised next to no gain, so its structure is the one to which the parallel start relaxed. The list leaves out further states, from 0.0 up. The atoms that count as magnetic here are half of the Cu.", "By our own fit to the orders' energies, the couplings compete. So a non-collinear order, which this search leaves out, may be lower.", "The electrons with a U may settle in several states, and this is the lowest that a search found in this cell."]}}